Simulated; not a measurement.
{"formula": "Cs4HfS4", "space_group": "I-42m", "property": "relaxed structure and formation energy", "method": {"name": "r²SCAN+rVV10", "program": "dft"}, "notes": ["A learned potential took the relaxation's first steps, and DFT finished it. No distortion of lower symmetry was looked for, except any that an order of spins or orbitals brings, so the crystal may be unstable against one.", "The values with spin–orbit coupling rest on a further run, with no atom moved. All the others leave it out.", "The hull is built from a list of measured and predicted phases of these elements, in the same method. Most of those were relaxed by a learned potential and then loosely by DFT, which in a few left the potential's cell as it was.", "In our tests the cohesive energies of 22 transition metals missed by 0.4 eV per atom on average, and a compound carries its elements' errors in proportion.", "The formation energy is relative to bcc Cs, hcp Hf and orthorhombic S₈.", "The gap in r²SCAN+rVV10 is typically 20 to 30% too narrow, by our tests."], "structure": {"cell": {"a": 7.013, "c": 13.825}, "sites": [["Cs", "8i", 0.1923, 0.1923, 0.3545], ["Hf", "2a", 0, 0, 0], ["S", "8i", 0.1953, 0.1953, 0.1014]], "relaxed_in": "r²SCAN+rVV10", "before_relaxation": {"source": "a calculated one from the Alexandria database", "space_group": "I-42m", "cell": {"a": 7.202, "c": 13.946}, "sites": [["Cs", "8i", 0.1949, 0.1949, 0.3561], ["Hf", "2a", 0, 0, 0], ["S", "8i", 0.1912, 0.1912, 0.1014]]}}, "values": {"formation_energy_eV_per_atom": -1.61, "energy_above_hull_meV_per_atom": 48, "cohesive_energy_eV_per_atom": 4.07, "band_gap_eV": 3.36, "gap_is_direct": true, "least_direct_gap_eV": 3.36, "density_g_per_cm3": 4.09, "volume_Å3_per_atom": 37.78, "magnetic_order": "none", "formation_energy_with_spin_orbit_eV_per_atom": -1.61, "band_gap_with_spin_orbit_eV": 3.34, "least_direct_gap_with_spin_orbit_eV": 3.34, "dimensions_of_bonding": 3, "is_polar": false, "nearest_neighbours_Å": {"Hf–S": 2.39, "Cs–S": 3.5}, "neighbours": {"Cs": "6 S at 3.50 to 3.67 Å and 1 Hf at 3.66 Å", "Hf": "4 S at 2.39 Å [HfS₄ tetrahedron]", "S": "1 Hf at 2.39 Å and 6 Cs at 3.50 to 3.67 Å"}, "shortest_distances_of_other_pairs_Å": {"Cs–Cs": 3.82}, "lowest_mixture_of_other_formulas": [{"formula": "Cs2HfS3", "space_group": "Cmcm", "share_of_atoms": 0.667, "formation_energy_eV_per_atom": -1.783, "structure_is_by_analogy": true}, {"formula": "Cs2S", "space_group": "Pnma", "share_of_atoms": 0.333, "formation_energy_eV_per_atom": -1.279, "structure_is_from": "the Materials Project"}], "energy_above_that_mixture_meV_per_atom": 5}, "notes_on_the_results": {"notes": ["The crystal lies 48 meV per atom above another structure of this formula, one built by analogy with a form of Cs₄HfO₄, in space group P2_1/c. That structure has a formation energy of −1.658 eV per atom and 36.8 Å³ per atom, and is listed with 36 atoms in its primitive cell. On its own mesh of k-points, that structure's gap is 3.5 eV in r²SCAN+rVV10.", "The relaxed crystal is itself among the listed phases, one from Alexandria.", "No moments survive from a start with parallel spins.", "The band gap is direct, at the zone-boundary point k = (0, 0, 1). Here k is in the reciprocal axes of the conventional cell."], "on_the_method": {"known_error": "On compounds with a large volume per atom in our tests, it missed measured formation enthalpies by 0.06 eV per atom and volumes by 1.7% on average. Its competing phases and elements may have used any of our builds. Put on one zero, their energies agreed within 0.13 meV per atom in nine of ten, but about one magnetic run in fifty ended in another state."}}, "run_times": {"relaxation_and_ground_state": ["The learned potential PET-MAD, first guess at the structure, which DFT may not use (9 atoms): 12 s on 4 vCPUs (AMD EPYC).", "r²SCAN+rVV10 single point, 2 runs (9 atoms): 8 s (16 k-points) and 11 s (32 k-points, spin-polarised) on 4 vCPUs (AMD EPYC).", "r²SCAN+rVV10 relaxation (9 atoms, 32 k-points, 5 steps): 15 s on 4 vCPUs (AMD EPYC).", "r²SCAN+rVV10 relaxation (9 atoms, 147 k-points, 2 steps): 7 s on 16 vCPUs (AMD EPYC).", "r²SCAN+rVV10 single point with band energies, 3 runs (9 atoms, 32 k-points): from 10 s (bands at 14 k-points) to 20 s (bands at 41 k-points) on 4 vCPUs (AMD EPYC), summing to 41 s.", "r²SCAN+rVV10+SOC single point with band energies (9 atoms, 16 k-points, bands at 6 k-points): 9 s on 16 vCPUs (Intel Xeon).", "Together these used 10 vCPU-minutes."]}}